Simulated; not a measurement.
{"formula": "ZrAuAl2", "space_group": "Cmcm", "property": "plasma frequency and Fermi velocity", "method": {"name": "r²SCAN", "program": "The DFT code and BoltzTraP2 26.3.1", "known_error": "In our tests on 28 metals, its plasma frequencies missed the measured ones by 13% in the median and were mostly too high, most of all in the magnets Fe and FeSn, at 1.7 and 2.6 times the measured."}, "notes": ["BoltzTraP2 interpolated the bands from 261 irreducible k-points. The sums over the Fermi surface are at 300 K, without spin–orbit coupling. The plasma frequency is Drude's, unscreened. All electrons are taken to have one mean free path λ, which isn't calculated. Correlations that make electrons heavier are left out."], "caution": "The crystal's structure or ground state is in some doubt; see the notes after the results.", "structure": {"cell": {"a": 4.106, "b": 10.285, "c": 6.73}, "sites": [["Zr", "4c", 0, 0.0632, 0.25], ["Au", "4c", 0, 0.7749, 0.25], ["Al", "8f", 0, 0.3784, 0.0558]], "relaxed_in": "r²SCAN", "starting_structure": "a calculated one from the Alexandria database"}, "values": {"plasma_frequency_eV": 3.75, "rms_fermi_velocity_1e5_m_per_s": 4.04, "resistivity_times_mean_free_path_1e-16_ohm_m2": 15.9, "lowest_plasma_frequency_eV": 3.46, "highest_plasma_frequency_eV": 4.06, "resistivity_times_mean_free_path_along_best_axis_1e-16_ohm_m2": 13.2, "resistivity_times_mean_free_path_along_worst_axis_1e-16_ohm_m2": 20.4}, "ground_state": {"method": "r²SCAN", "program": "dft", "energy_above_hull_meV_per_atom": 50, "magnetic_order": "none"}, "notes_on_the_results": {"notes": ["The plasma frequency is 4.06 eV along c, 3.72 along a and 3.46 along b, with a root mean square of 3.75. On their own k-mesh, these sums have 0.59 states per eV and atom at the Fermi level.", "The resistivity times λ is 13.2 × 10⁻¹⁶ Ω m² along c, 15.6 along a and 20.4 along b, with a harmonic mean of 15.9.", "The remaining notes are on the crystal's structure and ground state.", "Another structure of this formula, one from Alexandria in space group P4/mmm, lies 17 meV per atom below the crystal."]}, "run_times": {"this_property": ["r²SCAN single point with band energies (8 atoms, 320 k-points, bands at 102 k-points): 17 s on 4 vCPUs (AMD EPYC).", "r²SCAN single point with band energies, 2 runs (8 atoms, 320 k-points): 10 s (bands at 261 k-points) and 10 s (bands at 320 k-points) on 16 vCPUs (AMD EPYC).", "BoltzTraP2, band interpolation and Boltzmann transport, 2 runs (8 atoms, 5 bands): 5 s (102 irreducible k-points) and 6 s (261 irreducible k-points) on 4 vCPUs.", "Together these used 7.2 vCPU-minutes."]}}